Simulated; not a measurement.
{"series": "Mn adatoms at steps of Re", "what_changes": "the step", "about": "These values are gathered from the members' own records, and the series may have further members that aren't given here. A pair of members is compared in the methods that have both. The methods disagree on it if two put it in opposite orders, each by more than any stated margin, and it's otherwise too close to tell if one is within that margin. Signs are counted likewise. A percentage is null where the mean size is within the margin. Agreement between methods doesn't show that they're right.", "quantities": [{"quantity": "barrier for hopping along the step's foot, in eV", "methods_and_checks": ["Plane-wave PAW in the DFT code. Sites and paths were searched on a learned potential that was corrected to each member's first method, and were converged in every semilocal one, while any hybrid's values are single points. The steps lie only four to six rows apart, and wider terraces weren't tried. That, the slab's thinness and its k-mesh can each move a small value by a large part of itself. A barrier for hopping is the highest saddle on the lowest route that was found from the adatom's lowest site to a copy of it, less that site's energy. Against 5 measured barriers along steps, r²SCAN+rVV10's median error is 35% (0.27 eV), and against 10 measured Ehrlich–Schwoebel barriers it is 0.15 eV (120% of their mean size), with 0.68 eV the worst. PBEsol's are 39% and 136%, and RPBE's 30% and 98%. Always guessing the median measured value would err by 18% and 0.05 eV (44%), so both miss our marks. It was noticed afterwards that one measured descent probably counts from a trap at the step's brink. Counted so, r²SCAN+rVV10's median error falls to 0.10 eV (85%), which still misses. Real steps have kinks, at which descent can be easier."], "members": [{"member": "a B step (with a triangular microfacet) of Re(0001)", "r²SCAN+rVV10": 0.215, "PBEsol": 0.18, "RPBE": 0.187}, {"member": "an A step (with a square microfacet) of Re(0001)", "note": "Its own record lists a doubt.", "r²SCAN+rVV10": 0.419, "PBEsol": 0.591, "RPBE": 0.457}], "agreement": {"margin": 0.02, "all methods": {"on_each_member's_sign": {"agree": 2, "disagree": 0}, "on_each_pair's_order": {"agree": 1, "disagree": 0}}, "PBEsol against r²SCAN+rVV10": {"on_each_member's_sign": {"agree": 2, "disagree": 0}, "on_each_pair's_order": {"agree": 1, "disagree": 0}, "mean_difference": 0.0685, "mean_absolute_difference_as_percent_of_the_mean_size": 32.6, "mean_absolute_difference_in_changes_between_members_as_percent_of_their_mean_size": 101.5}, "RPBE against r²SCAN+rVV10": {"on_each_member's_sign": {"agree": 2, "disagree": 0}, "on_each_pair's_order": {"agree": 1, "disagree": 0}, "mean_difference": 0.005, "mean_absolute_difference_as_percent_of_the_mean_size": 10.4, "mean_absolute_difference_in_changes_between_members_as_percent_of_their_mean_size": 32.4}}}, {"quantity": "Ehrlich–Schwoebel barrier, by a hop, in eV", "methods_and_checks": ["Plane-wave PAW in the DFT code. Sites and paths were searched on a learned potential that was corrected to each member's first method, and were converged in every semilocal one, while any hybrid's values are single points. The steps lie only four to six rows apart, and wider terraces weren't tried. That, the slab's thinness and its k-mesh can each move a small value by a large part of itself. An Ehrlich–Schwoebel barrier is the descent's saddle less that of the terrace's hop. Against 5 measured barriers along steps, r²SCAN+rVV10's median error is 35% (0.27 eV), and against 10 measured Ehrlich–Schwoebel barriers it is 0.15 eV (120% of their mean size), with 0.68 eV the worst. PBEsol's are 39% and 136%, and RPBE's 30% and 98%. Always guessing the median measured value would err by 18% and 0.05 eV (44%), so both miss our marks. It was noticed afterwards that one measured descent probably counts from a trap at the step's brink. Counted so, r²SCAN+rVV10's median error falls to 0.10 eV (85%), which still misses. Real steps have kinks, at which descent can be easier."], "members": [{"member": "a B step (with a triangular microfacet) of Re(0001)", "r²SCAN+rVV10": 0.55, "PBEsol": 0.556, "RPBE": 0.457}, {"member": "an A step (with a square microfacet) of Re(0001)", "note": "Its own record lists a doubt.", "r²SCAN+rVV10": 0.433, "PBEsol": 0.474, "RPBE": 0.36}], "agreement": {"margin": 0.02, "all methods": {"on_each_member's_sign": {"agree": 2, "disagree": 0}, "on_each_pair's_order": {"agree": 1, "disagree": 0}}, "PBEsol against r²SCAN+rVV10": {"on_each_member's_sign": {"agree": 2, "disagree": 0}, "on_each_pair's_order": {"agree": 1, "disagree": 0}, "mean_difference": 0.0235, "mean_absolute_difference_as_percent_of_the_mean_size": 4.8, "mean_absolute_difference_in_changes_between_members_as_percent_of_their_mean_size": 29.9}, "RPBE against r²SCAN+rVV10": {"on_each_member's_sign": {"agree": 2, "disagree": 0}, "on_each_pair's_order": {"agree": 1, "disagree": 0}, "mean_difference": -0.083, "mean_absolute_difference_as_percent_of_the_mean_size": 16.9, "mean_absolute_difference_in_changes_between_members_as_percent_of_their_mean_size": 17.1}}}, {"quantity": "energy at the step's foot, from the terrace, in eV", "methods_and_checks": ["Plane-wave PAW in the DFT code. Sites and paths were searched on a learned potential that was corrected to each member's first method, and were converged in every semilocal one, while any hybrid's values are single points. The steps lie only four to six rows apart, and wider terraces weren't tried. That, the slab's thinness and its k-mesh can each move a small value by a large part of itself. It is negative where the step's foot binds the adatom more strongly than the terrace does. It wasn't checked against measurements."], "members": [{"member": "a B step (with a triangular microfacet) of Re(0001)", "PBEsol": -0.618, "RPBE": -0.4}, {"member": "an A step (with a square microfacet) of Re(0001)", "note": "Its own record lists a doubt.", "PBEsol": -0.96, "RPBE": -0.779}]}, {"quantity": "adsorption energy at the step's foot, in eV", "methods_and_checks": ["Plane-wave PAW in the DFT code. Sites and paths were searched on a learned potential that was corrected to each member's first method, and were converged in every semilocal one, while any hybrid's values are single points. The steps lie only four to six rows apart, and wider terraces weren't tried. That, the slab's thinness and its k-mesh can each move a small value by a large part of itself. An adsorption energy is from the clean slab and the free atom, and is negative where the atom binds. Against 26 measured adsorption energies of metal atoms, nearly all on metals, r²SCAN+rVV10's median error is 26% (0.53 eV; always guessing the measured median gives 15%), and it binds too strongly in 21. That misses our mark of 10%."], "members": [{"member": "a B step (with a triangular microfacet) of Re(0001)", "r²SCAN+rVV10": -3.783, "PBEsol": -4.287, "RPBE": -3.233}, {"member": "an A step (with a square microfacet) of Re(0001)", "note": "Its own record lists a doubt.", "r²SCAN+rVV10": -4.172, "PBEsol": -4.717, "RPBE": -3.625}], "agreement": {"margin": 0.02, "all methods": {"on_each_member's_sign": {"agree": 2, "disagree": 0}, "on_each_pair's_order": {"agree": 1, "disagree": 0}}, "PBEsol against r²SCAN+rVV10": {"on_each_member's_sign": {"agree": 2, "disagree": 0}, "on_each_pair's_order": {"agree": 1, "disagree": 0}, "mean_difference": -0.524, "mean_absolute_difference_as_percent_of_the_mean_size": 13.2, "mean_absolute_difference_in_changes_between_members_as_percent_of_their_mean_size": 10.5}, "RPBE against r²SCAN+rVV10": {"on_each_member's_sign": {"agree": 2, "disagree": 0}, "on_each_pair's_order": {"agree": 1, "disagree": 0}, "mean_difference": 0.548, "mean_absolute_difference_as_percent_of_the_mean_size": 13.8, "mean_absolute_difference_in_changes_between_members_as_percent_of_their_mean_size": 0.8}}}]}